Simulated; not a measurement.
{"property": "adsorption energy", "adsorbate": "AlMe2Cl", "adsorbate_name": "chlorodimethylaluminium", "adsorbate_formula": "C2H6AlCl", "surface": "bare amorphous InGaZnO₄", "series": ["Adsorption of the methylaluminium chlorides on bare amorphous InGaZnO₄, changing the number of Cl", "Adsorption of compounds of Al on bare amorphous InGaZnO₄, changing the ligands"], "definition": "The energy of the slab with one adsorbate, less those of the relaxed clean slab and the free adsorbate, so that a negative one means binding. It has no zero-point, thermal or spin–orbit term.", "method": "Plane-wave PAW DFT, with a dipole correction and Gaussian smearing of 0.01 eV, extrapolated to none. r²SCAN+rVV10 relaxed the slabs at a cutoff of 570 eV with the Γ point. rev-vdW-DF2, RPBE-D3, HSE06-D3 and ωB97M-V are self-consistent single points on those structures, at 510 eV (570 for ωB97M-V). D3 is the dftd3 library's, with zero damping for RPBE and Becke–Johnson damping for HSE06. The free adsorbate is in a box, at Γ, relaxed from a conformer that the learned potential OrbMol chose. The DFT code's cutoffs are the middle of a smooth edge, and its single points have its search for lower electronic states. The slab's runs have no spin, and that with the adsorbate was tested for a magnetic state.", "slab": "The slab was cut from a glass that the learned potential PET-MAD-S 1.6 quenched from the melt, and that r²SCAN+rVV10 relaxed to zero stress. Its lower part is held, and carries three split water molecules. That potential placed the water, and annealed the slab, and r²SCAN+rVV10 then chose among several forms. Its cell has 51 O, 12 Zn, 12 In, 12 Ga and 6 H, and one adsorbate on one side, which is 0.86 per nm².", "search": "The learned potential PET-MAD with D3 and another learned potential proposed poses from 240 starts and 48 further moves. DFT took a few steps in 13 trials, and went on to relax 6. The search was for the whole molecule, and didn't look for its reactions, whose products may lie much lower. Starts were put in contact, so a barrier may lie between the gas and a structure here.", "known_errors": "Against 25 measured energies of small molecules on bare MgO, TiO₂ and ZnO, r²SCAN+rVV10 passed our check. It missed them by 0.12 eV on average (20% of their mean), always binding too strongly, and changes between like cases by 0.08 eV (23%). The other methods' errors in the energies were 9% in rev-vdW-DF2, 17% in RPBE-D3, 24% in HSE06-D3 and 19% in ωB97M-V. None of those adsorbates had Al or Cl, so this case counts as unchecked. In 76 adsorptions of molecules on silicon and, less often, its oxide and nitride, mostly weak ones, the mean differences from our values corrected to CCSD(T) were 8% (0.05 eV) for r²SCAN+rVV10, 10% for rev-vdW-DF2, 12% for ωB97M-V, 15% for RPBE-D3 and 17% for HSE06-D3. In 70 random cases, two searches that were at least as thorough as this one differed by over 0.05 eV in five (by up to 1.2 eV, or about 50%), and in a sixth only one of them found a minimum with the molecule whole. So a lower structure is missed in a few per cent or more. In 25 cases, 1.3 to 2 times the area moved the energy by 0.02 eV on average (1%), and 0.19 at most. In 27 cases on nine crystalline faces, a slab half as thick again moved it by 0.01 eV on average (1%) and 0.08 at most, but on rutile TiO₂(110) the thickness moved it by up to 0.3 eV (12%). ", "notes": ["This is one patch of 1.2 nm² of one glass, whose sites differ from each other and from other patches'.", "The energies count from a single molecule, but its vapour can be largely dimers or larger clusters, from which it would bind less strongly."], "adsorption_energy_eV": {"r²SCAN+rVV10": -3.03, "rev-vdW-DF2": -2.66, "RPBE-D3": -2.54, "HSE06-D3": -3.08, "ωB97M-V": -3.05}, "agreement": "The 5 functionals agree on the sign. They span 0.54 eV, or 18% of r²SCAN+rVV10's value.", "the_same_from_half_of_[AlMe2Cl]2_eV": {"r²SCAN+rVV10": -2.31, "rev-vdW-DF2": -2.02, "RPBE-D3": -1.96, "HSE06-D3": -2.37, "ωB97M-V": -2.36}, "lower_product_from_another_start": {"about": "So in r²SCAN+rVV10 the whole adsorbate is at best metastable. The barrier to this wasn't calculated and may be high, and other products may lie lower.", "binding": "It is split into CH3AlCl (bonded to the surface's O) and CH3 (bonded to the surface's O). Within the adsorbate 1 Al–C bond opened. Within the slab 1 In–O and 1 Ga–O bonds opened and 1 Zn–O bond formed.", "energy_from_the_same_zero_eV": {"r²SCAN+rVV10": -3.76, "rev-vdW-DF2": -3.6, "RPBE-D3": -3.46, "HSE06-D3": -3.85, "ωB97M-V": -3.84}}, "log10_of_the_desorption_rate_per_s": {"about": "Only an estimate, which takes the binding energy for the barrier. Its prefactor of 1e16 per second is assumed, and could be off by two or three powers of ten. Each 0.1 eV of error in the energy is about another, and r²SCAN+rVV10 mostly binds too strongly, so the true rate is probably higher, and may lie outside the range. A reaction may come first.", "150 °C": {"r²SCAN+rVV10": -20, "range_over_the_functionals": [-21, -14]}, "300 °C": {"r²SCAN+rVV10": -11, "range_over_the_functionals": [-11, -6]}}, "in_r²SCAN+rVV10": {"geometry": {"about": "A bond here is a distance within 0.4 Å of the sum of two covalent radii, or 0.3 Å with H.", "binding": "Its Al is bonded to 1 O of the surface; its Cl is bonded to 1 Zn of the surface.", "bonds_to_the_surface": {"adsorbate Al (which had bonds to 2 C and 1 Cl) to surface O (which had bonds to 2 Ga)": {"ang": [1.82], "bond_index_ICOBI": [0.52]}, "adsorbate Cl (which had bonds to 1 Al) to surface Zn (which had bonds to 3 O)": {"ang": [2.31], "bond_index_ICOBI": [0.25]}}, "height_of_its_lowest_Cl_over_the_outermost_O_ang": 0.46, "its_most_changed_bonds_free_and_adsorbed_ang": {"Al–Cl": [[2.112, 2.386]], "Al–C": [[1.937, 1.95], [1.937, 1.942]]}, "angles_free_and_adsorbed_deg": {"at its bonded Al": [[116.4, 116.5, 127.1], [103.1, 103.8, 129.2]]}, "largest_move_in_the_slab_but_for_H_ang": {"Zn": 0.38}, "shortest_distance_to_its_periodic_images_ang": 6.65}, "parts_of_the_energy_eV": {"straining_the_slab": 0.6, "straining_the_adsorbate": 0.91, "joining_the_two_in_those_shapes": -4.54}, "rVV10's_term_within_the_whole_eV": -0.29, "bader_charges_e": {"net_on_the_adsorbate's_atoms": 0.15, "at_its_closest_bonds_before_and_after": {"adsorbate Al (which had bonds to 2 C and 1 Cl)": [2.36, 2.42], "surface O (which had bonds to 2 Ga)": [-1.22, -1.43], "adsorbate Cl (which had bonds to 1 Al)": [-0.85, -0.74], "surface Zn (which had bonds to 3 O)": [1.28, 1.29]}}, "dipole_of_the_free_adsorbate_debye": 2.09, "shift_of_the_vacuum_level_on_adsorption_eV": -0.15, "other_relaxed_structures": [{"binding": "Its Al is bonded to 1 O of the surface; its Cl is bonded to 1 Zn of the surface.", "closest_bonds": ["adsorbate Al (which had bonds to 2 C and 1 Cl) to surface O (which had bonds to 1 Ga and 1 In), 1.82 Å", "adsorbate Cl (which had bonds to 1 Al) to surface Zn (which had bonds to 3 O), 2.31 Å"], "energy_from_the_same_zero_eV": -2.95}, {"binding": "Its Al is bonded to 1 O of the surface; its Cl is bonded to 1 In of the surface.", "closest_bonds": ["adsorbate Al (which had bonds to 2 C and 1 Cl) to surface O (which had bonds to 1 Ga and 1 In), 1.80 Å", "adsorbate Cl (which had bonds to 1 Al) to surface In (which had bonds to 4 O), 2.61 Å"], "energy_from_the_same_zero_eV": -2.86}], "structure": {"about": "In Å, from the slab's nearest atom, with z along the outward normal.", "cell_ang": [[10.829, 0.0, 0.0], [0.318, 10.751, 0.0], [0.0, 0.0, 32.0]], "adsorbate": ["Al 0.39 0.86 1.55", "C 1.06 -0.39 2.88", "H 1.51 0.12 3.73", "H 1.83 -1.06 2.48", "H 0.26 -1.03 3.28", "C -0.92 2.28 1.75", "H -1.92 1.89 1.98", "H -1.03 2.91 0.86", "H -0.66 2.96 2.57", "Cl 2.36 2.00 0.84"], "nearest_atoms_of_the_slab": ["O 0.00 0.00 0.00", "Zn 1.92 2.94 -1.21", "O 0.05 2.72 -1.80", "Ga -0.44 1.01 -1.55", "Zn 4.10 0.23 -1.07", "O 3.20 1.66 -2.17", "O 2.96 -1.10 -0.50", "Ga 1.15 -1.16 -0.94", "O 2.22 4.76 -1.62", "Zn 5.21 2.47 -1.98"]}}, "orbital_levels_from_the_vacuum_eV": {"about": "A thin slab's edges differ from a thick crystal's, and may be those of either face. An empty level within 1.2 eV of the vacuum is left out.", "r²SCAN+rVV10": {"clean_slab_over_the_whole_zone": {"highest_filled": -7.22, "lowest_empty": -5.28}, "free_adsorbate": {"highest_filled": -6.88}, "with_the_adsorbate_on_the_mesh": {"highest_filled": -6.92, "lowest_empty": -5.11, "shares_of_those_on_the_adsorbate": [0.96, 0.01]}}, "HSE06": {"clean_slab_over_the_whole_zone": {"highest_filled": -8.01, "lowest_empty": -4.99}, "free_adsorbate": {"highest_filled": -7.51}, "with_the_adsorbate_on_the_mesh": {"highest_filled": -7.54, "lowest_empty": -4.83, "shares_of_those_on_the_adsorbate": [0.96, 0.01]}}}, "runs_below": "They are those on the slab with its adsorbate, and any that ran out of memory. The references' had like inputs, and are left out with their warnings. The first steps were stopped after six on purpose, which the DFT code can call a failure.", "run_times": ["relaxations with a learned potential, and not DFT (103 atoms): 42 s on one shared H100.", "search for poses with the learned potential PET-MAD-S 1.6.0 and D3 (103 atoms): 953 s on 16 vCPUs (AMD EPYC).", "r²SCAN+rVV10 first steps from several poses in the DFT code, 4 runs (103 atoms): 241 to 376 s each on 8 vCPUs (AMD EPYC).", "r²SCAN+rVV10 relaxation, 5 runs (103 atoms): 46 to 212 s each on 8 vCPUs (AMD EPYC).", "r²SCAN+rVV10 single point, 4 runs (103 atoms): 138 to 214 s each on 8 vCPUs (AMD EPYC).", "rev-vdW-DF2 and RPBE single points, 2 runs (103 atoms): 58 to 63 s each on 8 vCPUs (AMD EPYC).", "HSE06 single point, 2 runs (103 atoms): 14 to 21 s each on one H200.", "ωB97M-V single point, 2 runs (103 atoms): 19 to 22 s each on one H200.", "run in the DFT code that needed more memory: 62 s on 8 vCPUs (AMD EPYC)."]}